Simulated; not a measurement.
{"formula": "LuCu6O8", "space_group": "Fm-3m", "property": "phonon-limited electrical resistivity", "method": {"name": "An attempt at harmonic phonons and their coupling to each spin's electrons by linear response in PBEsol, without spin–orbit coupling", "program": "dft", "known_error": "It leaves out magnons and disorder of the spins, and in our tests it gave 0.24 to 0.79 times the measured resistivities of seven magnets that are ordered at 300 K, and Fe's current a polarisation of 21%, against 77% measured in a film (arXiv:2412.20531)."}, "notes": ["It's in PBEsol since we don't run r²SCAN's linear response on magnets.", "The remaining notes are on the crystal's structure and ground state.", "Without a U, r²SCAN can turn an insulating oxide or halide with moments into a metal.", "r²SCAN can give a metal moments that are too large, or that the real one lacks, and can choose the wrong order."], "caution": "The crystal's structure or ground state is in some doubt; see the notes after the results.", "structure": {"cell": {"a": 9.185}, "sites": [["Lu", "4a", 0, 0, 0], ["Cu", "24d", 0, 0.25, 0.25], ["O", "32f", 0.1432, 0.1432, 0.1432]], "relaxed_in": "r²SCAN", "starting_structure": "a calculated one, made by putting other elements into a structure from the Materials Project or the Crystallography Open Database and relaxing it with the learned potential PET-OMat"}, "values": {"resistivity_300K_microohm_cm": null}, "ground_state": {"method": "r²SCAN", "program": "dft", "energy_above_hull_meV_per_atom": 44, "magnetic_order": "ferrimagnetic"}, "notes_on_the_results": {"notes": ["No value is given. PBEsol loses its moments, so the response would be of another state than the ground state's. Either state may be the real one.", "The remaining notes are on the crystal's structure and ground state.", "In its magnetic order, a distortion strains the crystal by up to 0.4% and shifts atoms by up to 0.02 Å, which is averaged out in the structure that is given."]}, "run_times": {"this_property": ["PBEsol single point, 2 runs (15 atoms): 22 s (4×4×4 k-mesh, spin-polarised) and 22 s (8×8×8 k-mesh) on 4 vCPUs (Intel Xeon).", "PBEsol single point (15 atoms, 8×8×8 k-mesh, spin-polarised): 9 s on 16 vCPUs (AMD EPYC).", "PBEsol relaxation (15 atoms, 6×6×6 k-mesh, spin-polarised, 6 steps): 37 s on 16 vCPUs (Intel Xeon).", "Together these used 15 vCPU-minutes."]}}